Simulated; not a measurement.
{"formula": "BaSrZnGa", "space_group": "R3m", "property": "relaxed structure and formation energy", "method": {"name": "r²SCAN+rVV10", "program": "dft", "known_error": "On layered crystals in our tests, it missed measured formation enthalpies by 0.08 eV per atom and volumes by 1.9% on average. Its competing phases and elements may have used any of our builds. Put on one zero, their energies agreed within 0.13 meV per atom in nine of ten, but about one magnetic run in fifty ended in another state."}, "notes": ["A learned potential took the relaxation's first steps, and DFT finished it. No distortion of lower symmetry was looked for, except any that an order of spins or orbitals brings, so the crystal may be unstable against one.", "The hull is built from a list of measured and predicted phases of these elements, in the same method. Most of those were relaxed by a learned potential and then loosely by DFT, which in a few left the potential's cell as it was.", "The states at the Fermi level are averaged over about 0.1 eV.", "Our list of phases has no other structure of this formula, so none was compared.", "r²SCAN+rVV10 can give a metal moments that are too large, or that the real one lacks, and can choose the wrong order."], "caution": "Some of these results are doubtful; see the notes after them.", "values": {"formation_energy_eV_per_atom": -0.335, "energy_above_hull_meV_per_atom": 15, "cohesive_energy_eV_per_atom": 2.56, "band_gap_eV": 0.0, "states_at_fermi_level_per_eV_per_atom": 0.52, "unenhanced_sommerfeld_coefficient_mJ_per_K2_per_mol_of_atoms": 1.23, "density_g_per_cm3": 4.14, "volume_Å3_per_atom": 36.12, "magnetic_order": "ferromagnetic", "kind_of_order_is_decided_in_this_method": false, "net_moment_μB_per_formula_unit": 0.83, "dimensions_of_bonding": 2, "is_polar": true, "nearest_neighbours_Å": {"Zn–Ga": 2.59, "Sr–Zn": 3.29, "Ba–Ga": 3.45}, "neighbours": {"Ba": "3 Ga at 3.45 Å and 3 Zn at 3.46 Å", "Sr": "3 Zn at 3.29 Å and 3 Ga at 3.30 Å", "Zn": "3 Ga at 2.59 Å, 3 Sr at 3.29 Å and 3 Ba at 3.46 Å", "Ga": "3 Zn at 2.59 Å, 3 Sr at 3.30 Å and 3 Ba at 3.45 Å"}, "lowest_mixture_of_other_formulas": [{"formula": "SrZn2", "space_group": "Imma", "share_of_atoms": 0.331, "formation_energy_eV_per_atom": -0.238, "structure_is_from": "the Materials Project"}, {"formula": "Ba3Ga2", "space_group": "C2/c", "share_of_atoms": 0.32, "formation_energy_eV_per_atom": -0.416, "structure_is_by_analogy": true}, {"formula": "Sr8Ga7", "space_group": "P2_13", "share_of_atoms": 0.262, "formation_energy_eV_per_atom": -0.483, "structure_is_from": "the Materials Project"}, {"formula": "Ba2Zn", "space_group": "I4/mmm", "share_of_atoms": 0.087, "formation_energy_eV_per_atom": -0.144, "structure_is_from": "the Materials Project"}], "energy_above_that_mixture_meV_per_atom": 15}, "structure": {"cell": {"a": 4.483, "c": 24.904}, "sites": [["Ba", "3a", 0, 0, 0], ["Sr", "3a", 0, 0, 0.1739], ["Zn", "3a", 0, 0, 0.4257], ["Ga", "3a", 0, 0, 0.7581]], "relaxed_in": "r²SCAN+rVV10", "before_relaxation": {"source": "a calculated one from the Alexandria database", "space_group": "R3m", "cell": {"a": 4.528, "c": 25.301}, "sites": [["Ba", "3a", 0, 0, 0], ["Sr", "3a", 0, 0, 0.1743], ["Zn", "3a", 0, 0, 0.426], ["Ga", "3a", 0, 0, 0.7585]]}}, "notes_on_the_results": {"notes": ["The strongest bonds, judged by their lengths, form layers, and the shortest contact between those is Ba–Sr at 4.74 Å.", "The formation energy is relative to bcc Ba, fcc Sr (ferromagnetic in r²SCAN+rVV10, unlike the real metal; the moments lower that metal by about 8 meV per Sr atom), hcp Zn and α-Ga.", "The magnetic order is undecided, since no order with opposed spins was tried."]}, "run_times": {"relaxation_and_ground_state": ["The learned potential PET-MAD, first guess at the structure, which DFT may not use (4 atoms): 14 s on 4 vCPUs (AMD EPYC).", "r²SCAN+rVV10 single point, 4 runs (4 atoms): from 7 s (256 k-points, light settings) to 17 s (256 k-points, spin-polarised, light settings) on 4 vCPUs (AMD EPYC), summing to 47 s.", "r²SCAN+rVV10 relaxation, 3 runs (4 atoms): from 11 s (256 k-points, spin-polarised, 6 steps) to 47 s (1,728 k-points, spin-polarised, 5 steps) on 16 vCPUs (AMD EPYC), summing to 83 s.", "r²SCAN+rVV10 relaxation (4 atoms, 338 k-points, 11 steps): 44 s on 4 vCPUs (AMD EPYC).", "r²SCAN+rVV10 single point with band energies (4 atoms, 1,728 k-points, bands at 180 k-points, spin-polarised): 41 s on 16 vCPUs (AMD EPYC).", "Together these used 40 vCPU-minutes."]}}